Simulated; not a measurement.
{"formula": "LaCrO4", "space_group": "I4_1/amd", "property": "infrared spectrum", "method": {"name": "r²SCAN+U (U = 1 eV on Cr), from the harmonic vibrations at Γ and the Born charges, with those charges from Berry phases, and with the electronic permittivity in HSE06", "program": "dft", "known_error": "In our tests of r²SCAN on 200 measured infrared and Raman lines of 41 crystals, half of the frequencies were within 1.6% and nine in ten within 7%, soft ones worst, but no intensity was compared with a measurement; none of those tests was on a magnet."}, "notes": ["In our tests HSE06's electronic permittivity was 5% below the measured one in MnO, and 7 to 25% below PBEsol+U's in four oxides.", "By symmetry, the optical modes are 2A1g + 4B1g + B2g + 5Eg, seen in Raman spectra alone; 3A2u + 4Eu, seen in infrared spectra alone; and A1u + A2g + B1u + 2B2u, seen in neither.", "Only a few kinds of bond are examined in naming a mode's motion, so it may also stretch others.", "The lines are at their harmonic, transverse frequencies. Stability away from Γ wasn't calculated. Intensities are areas, averaged over directions and for a mole of the formula as it's written. A relative one has the largest as 100, and is null where symmetry forbids the line. Brackets give the direction of the field that is absorbed. Only the main shares of the kinetic energy are given.", "The remaining notes are on the crystal's structure and ground state.", "r²SCAN+U can choose the wrong magnetic order, or give one to a crystal that really has none."], "values": {"infrared_active_lines": 7, "strongest_line_cm-1": 716, "its_intensity_km_per_mol": 3080, "total_intensity_km_per_mol": 5986, "highest_polar_longitudinal_frequency_cm-1": 954, "lines": [{"frequency_cm-1": 82, "symmetry": "B1u", "relative_intensity": null, "raman_active": false, "kinetic_energy": "O 100%", "motion": "turns CrO₄ groups"}, {"frequency_cm-1": 105, "symmetry": "Eg", "relative_intensity": null, "raman_active": true, "kinetic_energy": "La 60%, Cr 24%, O 16%"}, {"frequency_cm-1": 121, "symmetry": "B1g", "relative_intensity": null, "raman_active": true, "kinetic_energy": "La 81%"}, {"frequency_cm-1": 121, "symmetry": "B2g", "relative_intensity": null, "raman_active": true, "kinetic_energy": "O 100%", "motion": "bends CrO₄ groups"}, {"frequency_cm-1": 144, "symmetry": "Eg", "relative_intensity": null, "raman_active": true, "kinetic_energy": "O 57%, La 32%"}, {"frequency_cm-1": 151, "symmetry": "A2g", "relative_intensity": null, "raman_active": false, "kinetic_energy": "O 100%", "motion": "turns CrO₄ groups"}, {"frequency_cm-1": 152, "symmetry": "Eu (⊥ c)", "relative_intensity": 15, "raman_active": false, "kinetic_energy": "La 40%, O 38%, Cr 22%"}, {"frequency_cm-1": 212, "symmetry": "A1u", "relative_intensity": null, "raman_active": false, "kinetic_energy": "O 100%", "motion": "bends CrO₄ groups"}, {"frequency_cm-1": 223, "symmetry": "Eg", "relative_intensity": null, "raman_active": true, "kinetic_energy": "O 69%, Cr 24%", "motion": "turns CrO₄ groups"}, {"frequency_cm-1": 229, "symmetry": "A2u (∥ c)", "relative_intensity": 21, "raman_active": false, "kinetic_energy": "La 44%, O 42%", "motion": "stretches La–O"}, {"frequency_cm-1": 234, "symmetry": "B1g", "relative_intensity": null, "raman_active": true, "kinetic_energy": "O 49%, Cr 32%, La 19%", "motion": "shifts CrO₄ groups"}, {"frequency_cm-1": 259, "symmetry": "Eu (⊥ c)", "relative_intensity": 3, "raman_active": false, "kinetic_energy": "O 89%", "motion": "turns CrO₄ groups"}, {"frequency_cm-1": 283, "symmetry": "Eu (⊥ c)", "relative_intensity": 5, "raman_active": false, "kinetic_energy": "O 77%, Cr 23%", "motion": "bends CrO₄ groups"}, {"frequency_cm-1": 357, "symmetry": "Eg", "relative_intensity": null, "raman_active": true, "kinetic_energy": "O 85%", "motion": "bends CrO₄ groups"}, {"frequency_cm-1": 391, "symmetry": "A1g", "relative_intensity": null, "raman_active": true, "kinetic_energy": "O 100%", "motion": "bends CrO₄ groups"}, {"frequency_cm-1": 459, "symmetry": "A2u (∥ c)", "relative_intensity": 0, "raman_active": false, "kinetic_energy": "O 73%, Cr 26%", "motion": "bends CrO₄ groups"}, {"frequency_cm-1": 460, "symmetry": "B2u", "relative_intensity": null, "raman_active": false, "kinetic_energy": "O 100%", "motion": "bends CrO₄ groups"}, {"frequency_cm-1": 479, "symmetry": "B1g", "relative_intensity": null, "raman_active": true, "kinetic_energy": "O 80%, Cr 20%", "motion": "bends CrO₄ groups"}, {"frequency_cm-1": 716, "symmetry": "Eu (⊥ c)", "relative_intensity": 100, "raman_active": false, "kinetic_energy": "O 71%, Cr 29%", "motion": "stretches Cr–O antisymmetrically"}, {"frequency_cm-1": 752, "symmetry": "Eg", "relative_intensity": null, "raman_active": true, "kinetic_energy": "O 72%, Cr 27%", "motion": "stretches Cr–O antisymmetrically"}, {"frequency_cm-1": 836, "symmetry": "A2u (∥ c)", "relative_intensity": 49, "raman_active": false, "kinetic_energy": "O 60%, Cr 40%", "motion": "stretches Cr–O antisymmetrically"}, {"frequency_cm-1": 840, "symmetry": "B1g", "relative_intensity": null, "raman_active": true, "kinetic_energy": "O 63%, Cr 37%", "motion": "stretches Cr–O antisymmetrically"}, {"frequency_cm-1": 857, "symmetry": "B2u", "relative_intensity": null, "raman_active": false, "kinetic_energy": "O 100%", "motion": "stretches Cr–O symmetrically"}, {"frequency_cm-1": 867, "symmetry": "A1g", "relative_intensity": null, "raman_active": true, "kinetic_energy": "O 100%", "motion": "stretches Cr–O symmetrically"}]}, "structure": {"origin_choice": 2, "cell": {"a": 7.437, "c": 6.504}, "sites": [["La", "4a", 0, 0.75, 0.125], ["Cr", "4b", 0, 0.25, 0.375], ["O", "16h", 0, 0.0756, 0.2065]], "relaxed_in": "r²SCAN+U (U = 1 eV on Cr)", "starting_structure": "a guess, made by putting other elements into another crystal's structure, and relaxing or resizing it with learned potentials"}, "ground_state": {"method": "r²SCAN+U", "program": "dft", "energy_above_hull_meV_per_atom": 2, "magnetic_order": "antiferromagnetic"}, "notes_on_the_results": {"notes": ["The Born charges, as means over directions and each element's atoms, are 4.74 for La, 3.86 for Cr and −2.15 for O. A line's dipole needn't follow from the mean Born charges, since their principal values run from −3.99 to −0.90 for O.", "The remaining notes are on the crystal's structure and ground state.", "In our tests on oxides of tetravalent or pentavalent Cr, so narrow a gap in r²SCAN with a U was typically a quarter of HSE06's. So it may be several times too narrow, though the only one that we could set against measurement was too wide."]}, "run_times": {"this_property": ["r²SCAN+U finite-difference Γ-point phonons with their ground state (12 atoms, 6×6×6 k-mesh, spin-polarised): 6.0 min on 16 vCPUs (Intel Xeon).", "r²SCAN+U single point with Berry-phase polarisation, 3 runs (12 atoms, 6×6×6 k-mesh, spin-polarised): 46 to 89 s each on 4 vCPUs (Intel Xeon), summing to 3.5 min.", "r²SCAN+U single point with Berry-phase polarisation, 6 runs (12 atoms, 6×6×6 k-mesh, spin-polarised): 24 to 50 s each on 16 vCPUs (Intel Xeon), summing to 3.5 min.", "HSE06 single point (12 atoms, 45 k-points, spin-polarised): 11 min on 16 vCPUs (Intel Xeon).", "HSE06 DFPT permittivity and Born charges with their ground state (12 atoms, 45 k-points, further k-points of its own for the field's response, spin-polarised): 4.1 min on 32 vCPUs (Intel Xeon).", "Together these used 7.8 vCPU-hours."]}}